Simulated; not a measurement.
{"formula": "CoRhAs", "space_group": "P4/nmm", "property": "altermagnetism and spin splitting", "method": {"name": "r²SCAN", "program": "dft", "known_error": "Its classing of a given order agreed with a second analysis for all 137 antiferromagnets in our tests, so it is as sure as the calculated order and structure."}, "notes": ["In the calculated order, spins are opposed in half of the Co–Co pairs at 2.56 Å and in half at 3.61 Å. The real crystal's pattern can be another.", "The remaining notes are on the crystal's structure and ground state.", "r²SCAN puts the magnetic metals Cr, Fe and Co too low in energy beside many of their compounds, so one that has been made can seem unstable, most of all where that element is among its competing phases.", "r²SCAN can give a metal moments that are too large, or that the real one lacks, and can choose the wrong order."], "caution": "The crystal's structure or ground state is in some doubt; see the notes after the results.", "values": {"is_altermagnet": false, "largest_spin_moment_within_a_sphere_μB": 0.76}, "structure": {"origin_choice": 2, "cell": {"a": 3.614, "c": 6.002}, "sites": [["Co", "2a", 0.75, 0.25, 0], ["Rh", "2c", 0.25, 0.25, 0.3622], ["As", "2c", 0.25, 0.25, 0.7564]], "relaxed_in": "r²SCAN", "starting_structure": "a calculated one from the Alexandria database"}, "ground_state": {"method": "r²SCAN", "program": "dft", "energy_above_hull_meV_per_atom": 108, "magnetic_order": "antiferromagnetic"}, "notes_on_the_results": {"notes": ["It isn't an altermagnet, since a translation takes one spin's atoms to the other's, which makes the two spins' bands the same at every k-point. None of the orders that were searched is one.", "The remaining notes are on the crystal's structure and ground state.", "In its magnetic order, a distortion strains the crystal by up to 0.6% and shifts atoms by up to 0.02 Å, which is averaged out in the structure that is given."]}}